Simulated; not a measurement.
{"formula": "Pd9Al2Sb", "space_group": "P4/mmm", "property": "relaxed structure and formation energy", "method": {"name": "r²SCAN", "program": "dft", "known_error": "On alloys and other crystals with few anions or none in our tests, it missed measured formation enthalpies by 0.05 eV per atom and volumes by 1.5% on average. Its competing phases and elements may have used any of our builds. Put on one zero, their energies agreed within 0.13 meV per atom in nine of ten, but about one magnetic run in fifty ended in another state."}, "notes": ["A learned potential took the relaxation's first steps, and DFT finished it. No distortion of lower symmetry was looked for, except any that an order of spins or orbitals brings, so the crystal may be unstable against one.", "The values with spin–orbit coupling rest on a further run, with no atom moved. All the others leave it out.", "The hull is built from a list of measured and predicted phases of these elements, in the same method. Most of those were relaxed by a learned potential and then loosely by DFT, which in a few left the potential's cell as it was.", "In our tests the cohesive energies of 22 transition metals missed by 0.4 eV per atom on average, and a compound carries its elements' errors in proportion.", "The states at the Fermi level are averaged over about 0.1 eV.", "A label such as Pd1 counts that element's sites, in the structure's order.", "The formation energy is relative to fcc Pd (ferromagnetic in r²SCAN, unlike the real metal; the moments lower that metal by about 10 meV per Pd atom), fcc Al and rhombohedral Sb.", "Our list of phases has no other structure of this formula, so none was compared."], "structure": {"cell": {"a": 3.927, "c": 11.73}, "sites": [["Pd", "1a", 0, 0, 0], ["Pd", "2e", 0, 0.5, 0.5], ["Pd", "2g", 0, 0, 0.3368], ["Pd", "4i", 0, 0.5, 0.1754], ["Al", "2h", 0.5, 0.5, 0.341], ["Sb", "1c", 0.5, 0.5, 0]], "relaxed_in": "r²SCAN", "before_relaxation": {"source": "a calculated one from the Alexandria database", "space_group": "P4/mmm", "cell": {"a": 3.966, "c": 11.819}, "sites": [["Pd", "1a", 0, 0, 0], ["Pd", "2e", 0, 0.5, 0.5], ["Pd", "2g", 0, 0, 0.3365], ["Pd", "4i", 0, 0.5, 0.1751], ["Al", "2h", 0.5, 0.5, 0.3418], ["Sb", "1c", 0.5, 0.5, 0]]}}, "values": {"formation_energy_eV_per_atom": -0.54, "energy_above_hull_meV_per_atom": 37, "cohesive_energy_eV_per_atom": 4.43, "band_gap_eV": 0.0, "states_at_fermi_level_per_eV_per_atom": 0.63, "unenhanced_sommerfeld_coefficient_mJ_per_K2_per_mol_of_atoms": 1.48, "density_g_per_cm3": 10.41, "volume_Å3_per_atom": 15.07, "magnetic_order": "none", "formation_energy_with_spin_orbit_eV_per_atom": -0.536, "band_gap_with_spin_orbit_eV": 0.0, "states_at_fermi_level_with_spin_orbit_per_eV_per_atom": 0.6, "dimensions_of_bonding": 3, "is_polar": false, "nearest_neighbours_Å": {"Pd–Al": 2.71, "Pd–Pd": 2.73, "Pd–Sb": 2.78}, "neighbours": {"Pd1": "4 Sb at 2.78 Å and 8 Pd at 2.84 Å [cuboctahedron]", "Pd2": "4 Al at 2.71 Å and 8 Pd (4 at 2.74 and 4 at 2.78 Å) [cuboctahedron]", "Pd3": "8 Pd (4 at 2.73 and 4 at 2.74 Å) and 4 Al at 2.78 Å [cuboctahedron]", "Pd4": "8 Pd (2 at 2.73, 4 at 2.78 and 2 at 2.84 Å), 2 Al at 2.76 Å and 2 Sb at 2.84 Å [cuboctahedron]", "Al": "12 Pd (4 at 2.71, 4 at 2.76 and 4 at 2.78 Å) [cuboctahedron]", "Sb": "12 Pd (4 at 2.78 and 8 at 2.84 Å) [cuboctahedron]"}, "shortest_distances_of_other_pairs_Å": {"Al–Al": 3.73, "Sb–Sb": 3.93}, "lowest_mixture_of_other_formulas": [{"formula": "Pd13Al5", "space_group": "C2/m", "share_of_atoms": 0.6, "formation_energy_eV_per_atom": -0.714, "structure_is_by_analogy": true}, {"formula": "Pd5Sb", "space_group": "C2/m", "share_of_atoms": 0.22, "formation_energy_eV_per_atom": -0.315, "structure_is_by_analogy": true}, {"formula": "Pd20Sb7", "space_group": "R-3", "share_of_atoms": 0.18, "formation_energy_eV_per_atom": -0.439, "structure_is_from": "the Materials Project"}], "energy_above_that_mixture_meV_per_atom": 37}, "notes_on_the_results": {"notes": ["The relaxed crystal is itself among the listed phases, one from Alexandria.", "No lower state came from starting with parallel spins."]}, "run_times": {"relaxation_and_ground_state": ["The learned potential PET-MAD, first guess at the structure, which DFT may not use (12 atoms): 14 s on 4 vCPUs (AMD EPYC).", "r²SCAN single point, 5 runs (12 atoms): from 12 s (243 k-points, light settings) to 23 s (486 k-points) on 4 vCPUs (AMD EPYC), summing to 84 s.", "r²SCAN relaxation (12 atoms, 196 k-points, 5 steps): 8 s on 16 vCPUs (AMD EPYC).", "r²SCAN single point with band energies (12 atoms, 256 k-points, bands at 126 k-points): 13 s on 16 vCPUs (AMD EPYC).", "r²SCAN single point with density of states (12 atoms, 128 k-points, 1,024-point k-mesh for the density of states): 10 s on 16 vCPUs (AMD EPYC).", "r²SCAN+SOC single point with density of states (12 atoms, 128 k-points, 1,024-point k-mesh for the density of states): 26 s on 16 vCPUs (AMD EPYC).", "Together these used 22 vCPU-minutes."]}}